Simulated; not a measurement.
{"formula": "ZnPt(CN)4", "space_group": "P4_2/mcm", "property": "infrared spectrum", "method": {"name": "r²SCAN, from the harmonic vibrations at Γ and the Born charges", "program": "dft", "known_error": "In our tests of r²SCAN on 200 measured infrared and Raman lines of 41 crystals, half of the frequencies were within 1.6% and nine in ten within 7%, soft ones worst, but no intensity was compared with a measurement."}, "notes": ["By symmetry, the optical modes are 4A1g + 2B1g + 5B2g + 7Eg, seen in Raman spectra alone; 5A2u + 8Eu, seen in infrared spectra alone; and 2A1u + 2A2g + 5B1u + 2B2u, seen in neither.", "Only a few kinds of bond are examined in naming a mode's motion, so it may also stretch others.", "The lines are at their harmonic, transverse frequencies. Stability away from Γ wasn't calculated. Intensities are areas, averaged over directions and for a mole of the formula as it's written. A relative one has the largest as 100, and is null where symmetry forbids the line. Brackets give the direction of the field that is absorbed. Only the main shares of the kinetic energy are given.", "The values leave out spin–orbit coupling.", "The remaining notes are on the crystal's structure and ground state.", "The gap in r²SCAN is typically 20 to 30% too narrow, by our tests.", "With spin–orbit coupling a gap in r²SCAN is usually too narrow, so it needn't be nearer the real one than the gap without."], "caution": "Some of these results are doubtful; see the notes after them.", "values": {"infrared_active_lines": 13, "strongest_line_cm-1": 2236, "its_intensity_km_per_mol": 1096, "total_intensity_km_per_mol": 2553, "highest_polar_longitudinal_frequency_cm-1": 2257, "lines": [{"frequency_cm-1": 37, "symmetry": "Eu (⊥ c)", "relative_intensity": 0, "raman_active": false, "kinetic_energy": "Pt 72%"}, {"frequency_cm-1": 63, "symmetry": "Eg", "relative_intensity": null, "raman_active": true, "kinetic_energy": "N 66%, C 28%", "motion": "shifts CN groups"}, {"frequency_cm-1": 83, "symmetry": "A2g", "relative_intensity": null, "raman_active": false, "kinetic_energy": "N 70%, C 30%", "motion": "shifts CN groups"}, {"frequency_cm-1": 110, "symmetry": "B1u", "relative_intensity": null, "raman_active": false, "kinetic_energy": "Pt 74%"}, {"frequency_cm-1": 110, "symmetry": "Eg", "relative_intensity": null, "raman_active": true, "kinetic_energy": "N 57%, C 31%", "motion": "shifts CN groups"}, {"frequency_cm-1": 120, "symmetry": "B2u", "relative_intensity": null, "raman_active": false, "kinetic_energy": "N 86%", "motion": "shifts CN groups"}, {"frequency_cm-1": 131, "symmetry": "Eu (⊥ c)", "relative_intensity": 0, "raman_active": false, "kinetic_energy": "N 84%", "motion": "shifts CN groups"}, {"frequency_cm-1": 147, "symmetry": "B1g", "relative_intensity": null, "raman_active": true, "kinetic_energy": "N 58%, C 42%", "motion": "shifts CN groups"}, {"frequency_cm-1": 175, "symmetry": "Eu (⊥ c)", "relative_intensity": 0, "raman_active": false, "kinetic_energy": "N 47%, Pt 37%"}, {"frequency_cm-1": 184, "symmetry": "Eg", "relative_intensity": null, "raman_active": true, "kinetic_energy": "Zn 77%"}, {"frequency_cm-1": 187, "symmetry": "A1u", "relative_intensity": null, "raman_active": false, "kinetic_energy": "N 83%, C 17%", "motion": "shifts CN groups"}, {"frequency_cm-1": 190, "symmetry": "B2g", "relative_intensity": null, "raman_active": true, "kinetic_energy": "Zn 53%, N 39%"}, {"frequency_cm-1": 200, "symmetry": "A2u (∥ c)", "relative_intensity": 8, "raman_active": false, "kinetic_energy": "Zn 70%"}, {"frequency_cm-1": 204, "symmetry": "A1g", "relative_intensity": null, "raman_active": true, "kinetic_energy": "N 85%", "motion": "shifts CN groups"}, {"frequency_cm-1": 206, "symmetry": "Eu (⊥ c)", "relative_intensity": 16, "raman_active": false, "kinetic_energy": "Zn 54%, N 30%"}, {"frequency_cm-1": 215, "symmetry": "B1u", "relative_intensity": null, "raman_active": false, "kinetic_energy": "N 79%, Pt 15%", "motion": "shifts CN groups"}, {"frequency_cm-1": 223, "symmetry": "A2u (∥ c)", "relative_intensity": 0, "raman_active": false, "kinetic_energy": "N 67%, Pt 25%"}, {"frequency_cm-1": 224, "symmetry": "B2g", "relative_intensity": null, "raman_active": true, "kinetic_energy": "N 49%, Zn 41%"}, {"frequency_cm-1": 335, "symmetry": "A2g", "relative_intensity": null, "raman_active": false, "kinetic_energy": "C 70%, N 30%", "motion": "turns CN groups"}, {"frequency_cm-1": 339, "symmetry": "Eg", "relative_intensity": null, "raman_active": true, "kinetic_energy": "C 66%, N 33%", "motion": "turns CN groups"}, {"frequency_cm-1": 347, "symmetry": "Eg", "relative_intensity": null, "raman_active": true, "kinetic_energy": "C 64%, N 36%", "motion": "turns CN groups"}, {"frequency_cm-1": 349, "symmetry": "B1g", "relative_intensity": null, "raman_active": true, "kinetic_energy": "C 58%, N 42%", "motion": "turns CN groups"}, {"frequency_cm-1": 467, "symmetry": "B2u", "relative_intensity": null, "raman_active": false, "kinetic_energy": "C 86%", "motion": "turns CN groups"}, {"frequency_cm-1": 470, "symmetry": "A1u", "relative_intensity": null, "raman_active": false, "kinetic_energy": "C 83%, N 17%", "motion": "turns CN groups"}, {"frequency_cm-1": 482, "symmetry": "B2g", "relative_intensity": null, "raman_active": true, "kinetic_energy": "C 85%", "motion": "turns CN groups"}, {"frequency_cm-1": 482, "symmetry": "A1g", "relative_intensity": null, "raman_active": true, "kinetic_energy": "C 86%", "motion": "turns CN groups"}, {"frequency_cm-1": 498, "symmetry": "Eu (⊥ c)", "relative_intensity": 5, "raman_active": false, "kinetic_energy": "C 79%", "motion": "turns CN groups"}, {"frequency_cm-1": 503, "symmetry": "A2u (∥ c)", "relative_intensity": 11, "raman_active": false, "kinetic_energy": "C 73%, N 23%"}, {"frequency_cm-1": 512, "symmetry": "Eu (⊥ c)", "relative_intensity": 9, "raman_active": false, "kinetic_energy": "C 72%, N 25%", "motion": "turns CN groups"}, {"frequency_cm-1": 514, "symmetry": "B1u", "relative_intensity": null, "raman_active": false, "kinetic_energy": "C 74%, N 26%"}, {"frequency_cm-1": 534, "symmetry": "Eu (⊥ c)", "relative_intensity": 0, "raman_active": false, "kinetic_energy": "C 54%, N 31%", "motion": "shifts CN groups"}, {"frequency_cm-1": 543, "symmetry": "B1u", "relative_intensity": null, "raman_active": false, "kinetic_energy": "C 53%, N 37%", "motion": "shifts CN groups"}, {"frequency_cm-1": 544, "symmetry": "A2u (∥ c)", "relative_intensity": 0, "raman_active": false, "kinetic_energy": "C 51%, N 35%"}, {"frequency_cm-1": 588, "symmetry": "Eg", "relative_intensity": null, "raman_active": true, "kinetic_energy": "N 53%, C 43%", "motion": "shifts CN groups"}, {"frequency_cm-1": 605, "symmetry": "B2g", "relative_intensity": null, "raman_active": true, "kinetic_energy": "N 53%, C 41%", "motion": "shifts CN groups"}, {"frequency_cm-1": 609, "symmetry": "A1g", "relative_intensity": null, "raman_active": true, "kinetic_energy": "N 56%, C 44%", "motion": "shifts CN groups"}, {"frequency_cm-1": 2236, "symmetry": "Eu (⊥ c)", "relative_intensity": 100, "raman_active": false, "kinetic_energy": "C 54%, N 46%", "motion": "stretches C–N"}, {"frequency_cm-1": 2239, "symmetry": "A2u (∥ c)", "relative_intensity": 83, "raman_active": false, "kinetic_energy": "C 54%, N 46%", "motion": "stretches C–N"}, {"frequency_cm-1": 2250, "symmetry": "Eg", "relative_intensity": null, "raman_active": true, "kinetic_energy": "C 56%, N 44%", "motion": "stretches C–N"}, {"frequency_cm-1": 2259, "symmetry": "B1u", "relative_intensity": null, "raman_active": false, "kinetic_energy": "C 54%, N 46%", "motion": "stretches C–N"}, {"frequency_cm-1": 2290, "symmetry": "B2g", "relative_intensity": null, "raman_active": true, "kinetic_energy": "C 56%, N 44%", "motion": "stretches C–N"}, {"frequency_cm-1": 2293, "symmetry": "A1g", "relative_intensity": null, "raman_active": true, "kinetic_energy": "C 56%, N 44%", "motion": "stretches C–N"}]}, "structure": {"cell": {"a": 5.357, "c": 13.429}, "sites": [["Zn", "2b", 0, 0, 0.25], ["Pt", "2c", 0.5, 0.5, 0], ["C", "8o", 0.3154, 0.3154, 0.1033], ["N", "8o", 0.2055, 0.2055, 0.1631]], "relaxed_in": "r²SCAN", "starting_structure": "a measured one from the Crystallography Open Database"}, "ground_state": {"method": "r²SCAN", "program": "dft", "energy_above_hull_meV_per_atom": 225, "magnetic_order": "none"}, "notes_on_the_results": {"notes": ["The second strongest line, at 2239 cm⁻¹, is 83% as strong as the strongest, so a small error could make them change places.", "The Born charges, as means over directions and each element's atoms, are 2.39 for Zn, −0.65 for Pt, 0.65 for C and −1.09 for N. A line's dipole needn't follow from the mean Born charges, since their principal values run from −1.09 to 0.15 for Pt, from 0.10 to 1.48 for C and from −2.22 to −0.48 for N."]}, "run_times": {"this_property": ["r²SCAN DFPT Γ-point phonons, permittivity and Born charges with their ground state (20 atoms, 32 k-points, further k-points of its own for the field's response): 36 s on 16 vCPUs (AMD EPYC)."]}}